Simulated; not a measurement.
{"formula": "MnCoRhGa", "space_group": "F-43m", "property": "shifts of the vibrations at Γ with pressure", "method": {"name": "harmonic modes at Γ, from force constants by displacements in r²SCAN, in cells with 2% less and more volume, with the shape and atoms relaxed, in the same magnetic order", "program": "The DFT code, with our own scripts for the modes and their slopes", "known_error": "In our only test on a metal, Sb, the slope was nearly twice the measured one, while in 14 insulators without moments, half of 62 measured slopes, all under 10 cm⁻¹ per GPa, were met within 0.4."}, "notes": ["A Grüneisen parameter is −d ln ν/d ln V, and a slope is that times the frequency over the bulk modulus, both at zero pressure and 0 K.", "In our tests on 20 non-magnetic metals in r²SCAN, 1.5 times the k-points along each axis changed the highest line's Grüneisen parameter by 3% or less in 18, and by 10 and 14% in the other two.", "The magnetic order lowers the symmetry, and so splits some lines. Their means are given.", "In our tests, two codes' Grüneisen parameters differed by up to 0.15 for lines above 170 cm⁻¹, and mostly by up to 0.4 for those from 90 to 150, and none under 90 was compared.", "The k-points can move a metal's low modes far: in our tests a denser mesh raised one by half in one metal, and made a large imaginary one real in another.", "The remaining notes are on the crystal's structure and ground state.", "r²SCAN puts the magnetic metals Cr, Fe and Co too low in energy beside many of their compounds, so one that has been made can seem unstable, most of all where that element is among its competing phases.", "r²SCAN can give a metal moments that are too large, or that the real one lacks, and can choose the wrong order."], "caution": "Some of these results are doubtful; see the notes after them.", "values": {"highest_mode_slope_cm-1_per_GPa": 2.7, "highest_mode_gruneisen_parameter": 1.8, "least_gruneisen_parameter_of_modes_from_50_cm-1": 1.8, "modes": [{"frequency_cm-1": 200, "symmetry": "T2", "allowed_in": "Raman and infrared", "gruneisen_parameter": 2.14, "slope_cm-1_per_GPa": 2.5, "kinetic_energy_and_motion": "Co 53%, Rh 45%"}, {"frequency_cm-1": 210, "symmetry": "T2", "allowed_in": "Raman and infrared", "gruneisen_parameter": 1.94, "slope_cm-1_per_GPa": 2.4, "kinetic_energy_and_motion": "Ga 73%, Mn 16%"}, {"frequency_cm-1": 252, "symmetry": "T2", "allowed_in": "Raman and infrared", "gruneisen_parameter": 1.8, "slope_cm-1_per_GPa": 2.7, "kinetic_energy_and_motion": "Mn 65%, Co 19%"}], "bulk_modulus_GPa": 169}, "structure": {"cell": {"a": 5.927}, "sites": [["Mn", "4a", 0, 0, 0], ["Co", "4c", 0.25, 0.25, 0.25], ["Rh", "4d", 0.75, 0.75, 0.75], ["Ga", "4b", 0.5, 0.5, 0.5]], "relaxed_in": "r²SCAN", "starting_structure": "a calculated one from the Materials Cloud three-dimensional crystals database, as copied in the data set Massive Atomic Diversity"}, "ground_state": {"method": "r²SCAN", "program": "dft", "energy_above_hull_meV_per_atom": 42, "magnetic_order": "antiferromagnetic"}, "notes_on_the_results": {"notes": ["If it's really a metal, free electrons largely hide the infrared lines.", "A separate calculation of its harmonic spectrum, by frozen waves, found no imaginary mode at its own wavevectors.", "The remaining notes are on the crystal's structure and ground state.", "In its magnetic order, a distortion strains the crystal by up to 0.5% and shifts atoms by up to 0.03 Å, which is averaged out in the structure that is given."]}, "run_times": {"this_property": ["r²SCAN relaxation in a fixed cell, 5 runs (8 atoms, 864 k-points, spin-polarised): from 12 s (1 step) to 31 s (4 steps) on 16 vCPUs (AMD EPYC), summing to 1.7 min.", "r²SCAN finite-difference Γ-point phonons with their ground state, 3 runs (8 atoms, 864 k-points, spin-polarised): 9.4 to 14 min each on 16 vCPUs (AMD EPYC), summing to 36 min.", "Together these used 10 vCPU-hours."]}}